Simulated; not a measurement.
{"formula": "GaTe", "space_group": "P6_3/mmc", "property": "point defect", "of": {"defect": "Se on Te's site"}, "method": {"name": "r²SCAN+rVV10 supercell at one k-point, searched from several starting structures in PBEsol, corrected for its size, and set against HSE06's band edges", "program": "VASP 6.6.1, with our DFT code for the band edges and the permittivity, and pydefect 0.10.1 for the correction", "known_error": "This sort of defect wasn't checked systematically, but donors' levels deeper than 0.1 eV were 0.4 eV from measured ones on average, and anion vacancies' 0.6 eV; formation energies were 0.5 eV off for Schottky and Frenkel pairs, nearly all in halides, and a like calculation of neutral oxygen vacancies was 0.8 eV off."}, "notes": ["Charges from +2 to −2 were calculated, in a supercell of 56 atoms whose images lie 10.8 Å apart. There, at one mean-value k-point, away from Γ, VASP relaxed 13 defect structures with PBEsol, and then, with r²SCAN+rVV10, the best at each charge that the defect held. A relaxation stops, often at its first step in the second functional, once it is predicted to gain under 4 meV more in the first or 8 meV in the second, and that gain is counted. One that runs out of steps may have up to 50 meV left. The size correction (after Kumagai and Oba) uses a static permittivity of 7.1 to 11.5 by axis.", "The remaining notes are on the crystal's structure and ground state.", "Without spin–orbit coupling, a narrow gap in r²SCAN+rVV10 of a compound of Sb, Te, Hg or Tl can be too wide as well as too narrow."], "caution": "Some of these results are doubtful; see the notes after them.", "values": {"host_band_gap_eV": 0.89, "stable_charges": [0], "transition_levels": [], "formation_energy_with_fermi_level_at_valence_band_top_eV": {"0": 0.1, "-1": 1.58}, "formation_energy_with_fermi_level_in_mid_gap_eV": 0.1, "growth_for_these_energies": {"favours_the_defect": "most", "chemical_potentials_from_elements_at_0_K_eV": {"Se": -0.8, "Te": -0.27}, "in_equilibrium_with": ["solid GaSe from the Materials Project"]}}, "structure": {"cell": {"a": 4.068, "c": 16.986}, "sites": [["Ga", "4f", "1/3", "2/3", 0.1786], ["Te", "4f", "1/3", "2/3", 0.6044]], "relaxed_in": "r²SCAN+rVV10", "starting_structure": "a calculated one from the Materials Project"}, "ground_state": {"method": "r²SCAN+rVV10", "program": "our DFT code", "energy_above_hull_meV_per_atom": 0, "magnetic_order": "none"}, "notes_on_the_results": {"notes": ["Aligned by the mean electrostatic potential, HSE06's valence-band top lies 0.16 eV below r²SCAN+rVV10's, and its conduction-band bottom 0.25 eV above r²SCAN+rVV10's, whose gap is 0.48 eV with the supercell's settings. These values leave out spin–orbit coupling, which narrows the ground state's gap by 0.09 eV. Unless it is said below, a deep level stays put while those edges move, so its depth changes by that edge's shift.", "The defect is neutral at every Fermi level, with no level in the gap.", "At a charge of 0, it has 3 Ga at 2.50 Å, where Te had 3 Ga at 2.66 Å.", "At a charge of −1, where it isn't stable, the last carriers may be the band's own, which only so small a cell holds near the defect. An electron that might trap itself beside it wasn't sought. Only the nearest neighbours are listed, so longer bonds may be left out."]}, "run_times": {"this_property": ["Our DFT code, r²SCAN single point, 2 runs (8 atoms): 8 s (72 k-points) and 10 s (243 k-points) on 4 vCPUs (AMD EPYC).", "Our DFT code, r²SCAN single point with band energies, 4 runs (8 atoms): from 7 s (98 k-points, bands at 4 k-points) to 18 s (128 k-points, bands at 79 k-points) on 4 vCPUs (AMD EPYC), summing to 44 s.", "Our DFT code, HSE06 single point with band energies (8 atoms, 98 k-points, bands at 1 k-point): 41 s on 16 vCPUs (AMD EPYC).", "Our DFT code, r²SCAN DFPT Γ-point phonons, permittivity and Born charges with their ground state (8 atoms, 128 k-points, 432-point k-mesh for the density and further k-points of its own for the field's response): 47 s on 16 vCPUs (AMD EPYC).", "pydefect, finite-size charge corrections, 13 runs: 2 to 3 s each on 4 vCPUs (Intel Xeon), summing to 27 s.", "Its runs, timed or not, include those on the perfect crystal, and any on an element, but not those behind its hull of competing phases."]}}